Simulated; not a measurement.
{"formula": "UPt2", "space_group": "Cmcm", "property": "relaxed structure and formation energy", "method": {"name": "r²SCAN", "program": "dft", "known_error": "On compounds of Pa to Cm in our tests, with or without rVV10, it missed over 50 measured formation enthalpies by 0.07 to 0.08 eV per atom and 147 volumes by 2.2% on average."}, "notes": ["A learned potential took the relaxation's first steps, and DFT finished it. No distortion of lower symmetry was looked for, except any that an order of spins or orbitals brings, so the crystal may be unstable against one.", "The values with spin–orbit coupling rest on a further run, with no atom moved and the spins started along c. All the others leave it out. With Pa to Cm we haven't tested the coupling's effect on the formation energy against measurement, and it can differ much between functionals and between programs.", "The hull is built from a list of measured and predicted phases of these elements, in the same method. Most of those were relaxed by a learned potential and then loosely by DFT, which in a few left the potential's cell as it was.", "In our tests the cohesive energies of 22 transition metals missed by 0.4 eV per atom on average, and a compound carries its elements' errors in proportion.", "In our tests the cohesive energies of Th to Cm missed by up to 1 eV per atom.", "The states at the Fermi level are averaged over about 0.1 eV.", "A label such as Pt1 counts that element's sites, in the structure's order.", "The formation energy is relative to α-U and fcc Pt.", "A real form can lie above another if it is made at high pressure or temperature. DFT can also misrank two forms, as r²SCAN puts rutile above anatase, and hcp Co above bcc.", "A partly filled 5f shell has several states in r²SCAN, and a calculation can end in one that is up to 0.1 eV per atom above the lowest, with another gap and another ranking of the magnetic orders. In our tests, r²SCAN's volumes for metals with moments on uranium ran from 4% too small to 7% too large.", "The moments on uranium are the spins alone, without the orbital moment, which opposes the spin and is usually as large or larger. The real moments on uranium, and their order, may be quite different, and in many such metals they vanish.", "Uranium has no stable isotope, so this crystal is radioactive.", "DFT can miss strong correlation in the 5f bands of uranium, so the real states at the Fermi level may be quite different.", "r²SCAN can give a metal moments that are too large, or that the real one lacks, and can choose the wrong order."], "caution": "Some of these results are doubtful; see the notes after them.", "structure": {"cell": {"a": 4.14, "b": 10.014, "c": 5.697}, "sites": [["U", "4c", 0, 0.3296, 0.25], ["Pt", "4a", 0, 0, 0], ["Pt", "4c", 0, 0.6341, 0.25]], "relaxed_in": "r²SCAN", "before_relaxation": {"source": "a measured one from the Crystallography Open Database", "space_group": "Cmcm", "cell": {"a": 4.12, "b": 9.68, "c": 5.6}, "sites": [["U", "4c", 0, 0.33, 0.25], ["Pt", "4a", 0, 0, 0], ["Pt", "4c", 0, 0.62, 0.25]]}}, "values": {"formation_energy_eV_per_atom": -0.918, "energy_above_hull_meV_per_atom": 45, "cohesive_energy_eV_per_atom": 6.53, "band_gap_eV": 0.0, "states_at_fermi_level_per_eV_per_atom": 0.61, "unenhanced_sommerfeld_coefficient_mJ_per_K2_per_mol_of_atoms": 1.43, "density_g_per_cm3": 17.67, "volume_Å3_per_atom": 19.68, "magnetic_order": "antiferromagnetic", "kind_of_order_is_decided_in_this_method": true, "net_moment_μB_per_formula_unit": 0.0, "formation_energy_with_spin_orbit_eV_per_atom": -0.916, "band_gap_with_spin_orbit_eV": 0.0, "states_at_fermi_level_with_spin_orbit_per_eV_per_atom": 0.87, "dimensions_of_bonding": 3, "is_polar": false, "nearest_neighbours_Å": {"Pt–Pt": 2.85, "U–Pt": 2.85}, "neighbours": {"U": "11 Pt (9 at 2.85 to 3.05 and 2 at 3.59 Å)", "Pt1": "6 Pt at 2.85 Å and 6 U (4 at 3.04 and 2 at 3.59 Å)", "Pt2": "4 Pt at 2.85 Å and 5 U (2 at 2.85, 2 at 2.87 and 1 at 3.05 Å)"}, "shortest_distances_of_other_pairs_Å": {"U–U": 3.87}, "lowest_mixture_of_other_formulas": [{"formula": "U3Pt5", "space_group": "P-62m", "share_of_atoms": 0.667, "formation_energy_eV_per_atom": -0.914, "structure_is_by_analogy": true}, {"formula": "UPt3", "space_group": "P6_3/mmc", "share_of_atoms": 0.333, "formation_energy_eV_per_atom": -0.881}], "energy_above_that_mixture_meV_per_atom": -16}, "measured": ["Measured at an unlisted temperature: a = 4.120 Å, b = 9.680 Å and c = 5.600 Å (Hatt and Williams, Acta Crystallographica 12, 655, 1959; COD 2310212). The relaxed volume is 5.8% larger. In the measured cell, the relaxed fractional coordinates put every atom within 0.14 Å of its measured place.", "Measured on UPt2 (phase not stated): Sommerfeld coefficient 25.7 mJ/(K²·mol of atoms) (polycrystal, specific heat).", "Measured on UPt2 (phase not stated): band gap 0 eV (a metal, no gap).", "Measured: volume 18.61 Å³/atom (diffraction)."], "notes_on_the_results": {"notes": ["Its volume ends 6% larger than in the measured structure from which it began, which is beyond the usual error.", "The crystal lies 45 meV per atom above another structure of this formula, one built by analogy with a form of ThPt₂, in space group I4/mmm. That structure has a formation energy of −0.963 eV per atom and 19.8 Å³ per atom, and is listed with 6 atoms in its primitive cell. On its own mesh of k-points, that structure's gap is zero in r²SCAN.", "The relaxed crystal is itself among the listed phases, and the Materials Project or the COD lists a sample in its space group.", "Spin–orbit coupling's change in the states at the Fermi level is so large that it may come from a sharp peak in the density of states, and is then unreliable."]}, "run_times": {"relaxation_and_ground_state": ["r²SCAN single point, 5 runs (6 atoms): from 25 s (384 k-points, light settings) to 2.7 min (750 k-points, spin-polarised) on 4 vCPUs (AMD EPYC), summing to 7.1 min.", "r²SCAN single point, 13 runs (spin-polarised): from 27 s (12 atoms, 192 k-points, light settings) to 2.8 min (24 atoms, 200 k-points) on 16 vCPUs (AMD EPYC), summing to 14 min.", "r²SCAN relaxation, 3 runs (spin-polarised): from 1.7 min (6 atoms, 320 k-points, 9 steps) to 10 min (24 atoms, 200 k-points, 7 steps) on 16 vCPUs (AMD EPYC), summing to 16 min.", "r²SCAN single point with band energies (24 atoms, 200 k-points, bands at 120 k-points, spin-polarised): 6.2 min on 16 vCPUs (AMD EPYC).", "r²SCAN single point with density of states (24 atoms, 54 k-points, 432-point k-mesh for the density of states, spin-polarised): 2.9 min on 16 vCPUs (AMD EPYC).", "r²SCAN+SOC single point with density of states (24 atoms, 54 k-points, 432-point k-mesh for the density of states): 51 min on 16 vCPUs (AMD EPYC).", "Together these used 25 vCPU-hours."]}}